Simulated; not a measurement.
{"formula": "Y2MgAu", "space_group": "P4/mmm", "property": "relaxed structure and formation energy", "method": {"name": "r²SCAN", "program": "our DFT code", "known_error": "On alloys and other crystals with few anions or none in our tests, it missed measured formation enthalpies by 0.05 eV per atom and volumes by 1.5% on average. Its competing phases and elements may have used any of our builds. Put on one zero, their energies agreed within 0.13 meV per atom in nine of ten, but about one magnetic run in fifty ended in another state."}, "notes": ["A learned potential took the relaxation's first steps, and DFT finished it. No distortion of lower symmetry was looked for, except any that an order of spins or orbitals brings, so the crystal may be unstable against one.", "The values with spin–orbit coupling rest on a further run, with no atom moved. All the others leave it out. In our tests on six compounds, our DFT code and VASP differed by 0.01 eV per atom on average in the coupling's effect on the formation energy.", "The hull is built from a list of measured and predicted phases of these elements, in the same method. Most of those were relaxed by a learned potential and then loosely by DFT, which in a few left the potential's cell as it was.", "In our tests the cohesive energies of 22 transition metals missed by 0.4 eV per atom on average, and a compound carries its elements' errors in proportion.", "The states at the Fermi level are averaged over about 0.1 eV.", "The formation energy is relative to hcp Y (ferromagnetic in r²SCAN, unlike the real metal; the moments lower that metal by about 40 meV per Y atom), hcp Mg and fcc Au.", "Our list of phases has no other structure of this formula, so none was compared."], "structure": {"cell": {"a": 3.694, "c": 7.341}, "sites": [["Y", "2g", 0, 0, 0.2694], ["Mg", "1c", 0.5, 0.5, 0], ["Au", "1d", 0.5, 0.5, 0.5]], "relaxed_in": "r²SCAN", "before_relaxation": {"source": "a calculated one from the Alexandria database", "space_group": "P4/mmm", "cell": {"a": 3.708, "c": 7.306}, "sites": [["Y", "2g", 0, 0, 0.2644], ["Mg", "1c", 0.5, 0.5, 0], ["Au", "1d", 0.5, 0.5, 0.5]]}}, "values": {"formation_energy_eV_per_atom": -0.513, "energy_above_hull_meV_per_atom": 58, "cohesive_energy_eV_per_atom": 3.86, "band_gap_eV": 0.0, "states_at_fermi_level_per_eV_per_atom": 0.79, "unenhanced_sommerfeld_coefficient_mJ_per_K2_per_mol_of_atoms": 1.85, "density_g_per_cm3": 6.61, "volume_Å3_per_atom": 25.05, "magnetic_order": "none", "formation_energy_with_spin_orbit_eV_per_atom": -0.529, "band_gap_with_spin_orbit_eV": 0.0, "states_at_fermi_level_with_spin_orbit_per_eV_per_atom": 0.78, "dimensions_of_bonding": 3, "is_polar": false, "nearest_neighbours_Å": {"Y–Au": 3.11, "Y–Mg": 3.28}, "neighbours": {"Y": "4 Au at 3.11 Å, 4 Mg at 3.28 Å and 5 Y (1 at 3.39 and 4 at 3.69 Å)", "Mg": "8 Y at 3.28 Å, 2 Au at 3.67 Å and 4 Mg at 3.69 Å", "Au": "8 Y at 3.11 Å [cube]"}, "shortest_distances_of_other_pairs_Å": {"Au–Au": 3.69}, "lowest_mixture_of_other_formulas": [{"formula": "Y2Au", "space_group": "Pnma", "share_of_atoms": 0.375, "formation_energy_eV_per_atom": -0.709, "structure_is_from": "the Materials Project"}, {"formula": "YMgAu", "space_group": "P-62m", "share_of_atoms": 0.375, "formation_energy_eV_per_atom": -0.738, "structure_is_from": "the Materials Project"}, {"formula": "YMg", "space_group": "Pm-3m", "share_of_atoms": 0.25, "formation_energy_eV_per_atom": -0.112, "structure_is_from": "the Materials Project"}], "energy_above_that_mixture_meV_per_atom": 58}, "notes_on_the_results": {"notes": ["No lower state came from starting with parallel or opposed spins. The first, coarse run had moments, which died in the relaxation."]}, "run_times": {"relaxation_and_ground_state": ["The learned potential PET-MAD, first guess at the structure, which DFT may not use (4 atoms): 12 s on 4 vCPUs (AMD EPYC).", "Our DFT code, r²SCAN single point, 11 runs: from 7 s (4 atoms, 392 k-points, light settings) to 31 s (8 atoms, 196 k-points, spin-polarised, light settings) on 4 vCPUs (Intel Xeon), summing to 3.2 min.", "Our DFT code, r²SCAN relaxation, 2 runs (4 atoms, 384 k-points, spin-polarised, 5 steps): 27 to 29 s each on 4 vCPUs (Intel Xeon).", "Our DFT code, r²SCAN relaxation (4 atoms, 2,028 k-points, 5 steps): 14 s on 16 vCPUs (Intel Xeon).", "Our DFT code, r²SCAN single point with band energies (4 atoms, 432 k-points, bands at 205 k-points): 22 s on 4 vCPUs (Intel Xeon).", "Our DFT code, r²SCAN single point with density of states (4 atoms, 1,600 k-points): 39 s on 4 vCPUs (Intel Xeon).", "Our DFT code, r²SCAN+SOC single point with density of states (4 atoms, 1,600 k-points): 22 s on 16 vCPUs (Intel Xeon).", "Together these used 31 vCPU-minutes."]}}